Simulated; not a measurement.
{"material": "amorphous La₀.₈Dy₀.₂O₁.₅ on 4H-SiC", "family": "amorphous insulators on GaN and silicon carbide", "design": {"channel": "4H-SiC", "host": "La", "guest": "Dy", "share": 0.2, "nitrogen": 0}, "what": "band alignment of amorphous La₀.₈Dy₀.₂O₁.₅ on 4H-SiC(0001)", "method": "The line-up is the mean of 10 stacks in r²SCAN, and the insulator's edges are the median of 6 vibrating cells in dielectric-dependent PBE0. All were quenched with the learned potential PET-MAD. The channel's edges are HSE06's, with spin–orbit coupling. The code is our DFT code, but for the channel's lattice and spin–orbit shift and the permittivity, which are VASP's. The interfaces are abrupt, with no interlayer. A stack has a gap if r²SCAN gives it over 0.3 eV at its one k-point. The others are averaged in, and the barriers are unsound if they are the majority. The optical permittivity is from r²SCAN in VASP.", "check_against_measurements": {"summary": "Barriers for holes were compared with 18 photoemission values from three groups, mostly of simple oxides on GaN. A change of insulator within one group's values was 0.63 eV off, against 1.03 eV for predicting no change, but among the metal oxides alone it was hardly better than predicting no change. Barriers for electrons failed the same check (1.6 eV off, no better than no change), and oxynitrides, the interface's own dipole and the other properties are unchecked.", "properties": {"barrier for holes": {"bar": "missed, with an error in a change of 0.63 eV, where 0.5 was allowed and predicting no change gives 1.03", "least_change_taken_as_resolved": "0.65 eV"}}, "failed": {"barrier for electrons": "an error in a change of 1.63 eV, against a bar of 0.50 and 1.60 for predicting no change"}}, "known_limit": "Against 12 measured cases on GaN and SiC, ten of this method's conduction edges were within about 0.8 eV, as often high as low. MgO's was about 3 eV too low, and that of an oxide of Al and Ti 1.5 eV too high. So a change in the barrier for electrons between insulators was no better than predicting none. Where our DFT code holds a lanthanide's 4f shell in the core, it uses pslibrary's PAW files with an added f projector. That projector was set by agreement with VASP, so a repeat in VASP isn't wholly independent.", "caveats": ["The learned potential treated Dy as Y. DFT has Dy with its 4f shell in the core, so the edges leave out any 4f levels.", "By our own rule, a cell is partly crystallised if its cations' strongest Bragg peak is over half a perfect crystal's. Glassy ones have 0.15 to 0.4 of it, and some lie between.", "The hybrid's gaps of these glasses can miss those of real films by about 2 eV either way. Silica's is 9.9 eV against a measured 8.9 (Afanas'ev and Stesmans, 2000), and MgO's barriers on GaN are 2.3 eV for holes and 0.1 for electrons, against a measured 1.2 and 2.8 (Supardan and colleagues, 2019)."], "caution": "Some of these results are doubtful; see the notes after them.", "percent_of_stacks_with_a_gap": 100.0, "channel_gap_ev": 3.137, "values": {"electron_barrier_ev": 0.093, "hole_barrier_ev": 1.759, "insulator_gap_ev": 4.989, "density_g_cm3": 6.527, "optical_permittivity": 4.232}, "standard_errors_of_sampling": {"electron_barrier_ev": 0.125, "hole_barrier_ev": 0.115, "insulator_gap_ev": 0.042, "density_g_cm3": 0.047, "optical_permittivity": 0.027}, "partly_crystallised_but_counted_with_the_rest": {"stacks": "5 of 10", "cells_of_the_glass": "3 of 6"}, "definitions": "The barrier for holes is the channel's valence edge less the insulator's, and that for electrons is the insulator's conduction edge less the channel's. By our own rule, the glass's valence edge passes over one filled level for every 20 anions, which in oxides usually puts it 0.2 to 0.7 eV under the highest, and with nitrogen can put it further. Its conduction edge passes over up to as many empty levels that are spread over fewer than ten atoms.", "notes_on_the_results": {"caveats": ["Half or more of this design's stacks partly crystallised, so its mean barriers aren't those of a wholly amorphous insulator."]}, "run_times": ["r²SCAN and HSE06 on the channel's crystal in our DFT code (8 atoms): 8 s on 16 vCPUs (Intel Xeon).", "melt, quench and vibrations of the glass with PET-MAD, 6 runs (90 atoms): 1,246 to 1,771 s each on 4 vCPUs (AMD EPYC).", "r²SCAN relaxation of the glass in our DFT code, 6 runs (90 atoms): 284 to 1,079 s each on 16 vCPUs (Intel Xeon).", "levels of the glass in our DFT code, once with HSE06 and twice with dielectric-dependent PBE0, 6 runs (90 atoms): 351 to 621 s each on 16 vCPUs (Intel Xeon).", "melt and quench of the insulator on the channel with PET-MAD, 10 runs (265 atoms): 593 to 5,757 s each on 16 vCPUs (AMD EPYC, Intel Xeon).", "r²SCAN relaxation of the stack in our DFT code, 10 runs (361 atoms): 213 to 1,081 s each on 16 vCPUs (Intel Xeon)."]}